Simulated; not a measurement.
{"formula": "Cu2CdSiSe4", "space_group": "I-42m", "property": "relaxed structure and formation energy", "method": {"name": "r²SCAN", "program": "dft", "known_error": "On compounds other than oxides and halides in our tests, it missed measured formation enthalpies by 0.06 eV per atom and volumes by 1.6% on average. Its competing phases and elements may have used one too. Put on one zero, their energies agreed within 0.13 meV per atom in nine of ten, but about one magnetic run in fifty ended in another state."}, "notes": ["A learned potential took the relaxation's first steps, and DFT finished it. No distortion of lower symmetry was looked for, except any that an order of spins or orbitals brings, so the crystal may be unstable against one.", "The hull is built from a list of measured and predicted phases of these elements, in the same method. Most of those were relaxed by a learned potential and then loosely by DFT, which in a few left the potential's cell as it was.", "In our tests the cohesive energies of 22 transition metals missed by 0.4 eV per atom on average, and a compound carries its elements' errors in proportion.", "The formation energy is relative to fcc Cu, hcp Cd, diamond Si and trigonal Se.", "r²SCAN puts Cu's and Ag's filled d levels too high, so such a compound's gap is typically 0.6 to 1.1 eV too narrow, and can close."], "structure": {"cell": {"a": 5.733, "c": 10.897}, "sites": [["Cu", "4d", 0, 0.5, 0.25], ["Cd", "2a", 0, 0, 0], ["Si", "2b", 0, 0, 0.5], ["Se", "8i", 0.2229, 0.2229, 0.3687]], "relaxed_in": "r²SCAN", "before_relaxation": {"source": "a calculated one from the Alexandria database", "space_group": "I-42m", "cell": {"a": 5.793, "c": 11.017}, "sites": [["Cu", "4d", 0, 0.5, 0.25], ["Cd", "2a", 0, 0, 0], ["Si", "2b", 0, 0, 0.5], ["Se", "8i", 0.223, 0.223, 0.3681]]}}, "values": {"formation_energy_eV_per_atom": -0.474, "energy_above_hull_meV_per_atom": 0, "cohesive_energy_eV_per_atom": 3.43, "band_gap_eV": 0.75, "gap_is_direct": true, "least_direct_gap_eV": 0.75, "density_g_per_cm3": 5.41, "volume_Å3_per_atom": 22.38, "magnetic_order": "none", "dimensions_of_bonding": 3, "is_polar": false, "nearest_neighbours_Å": {"Si–Se": 2.3, "Cu–Se": 2.41, "Cd–Se": 2.66}, "neighbours": {"Cu": "4 Se at 2.41 Å [CuSe₄ tetrahedron, angles 107 to 115°]", "Cd": "4 Se at 2.66 Å [CdSe₄ tetrahedron, angles 107 to 115°]", "Si": "4 Se at 2.30 Å [SiSe₄ tetrahedron, angles 103 to 113°]", "Se": "1 Si at 2.30 Å, 2 Cu at 2.41 Å and 1 Cd at 2.66 Å"}, "shortest_distances_of_other_pairs_Å": {"Cu–Cd": 3.95, "Cu–Si": 3.95}, "lowest_mixture_of_other_formulas": [{"formula": "Cu3SiSe4", "space_group": "I-42m", "share_of_atoms": 0.571, "formation_energy_eV_per_atom": -0.36, "structure_is_from": "OQMD"}, {"formula": "Cd4SiSe6", "space_group": "Cc", "share_of_atoms": 0.344, "formation_energy_eV_per_atom": -0.703, "structure_is_from": "the Materials Project"}, {"formula": "Cu4Si", "space_group": "P2_13", "share_of_atoms": 0.045, "formation_energy_eV_per_atom": -0.081, "structure_is_from": "our own calculations"}, {"formula": "SiSe2", "space_group": "P2_1/c", "share_of_atoms": 0.04, "formation_energy_eV_per_atom": -0.526, "structure_is_by_analogy": true}], "energy_above_that_mixture_meV_per_atom": -2}, "notes_on_the_results": {"notes": ["Through its 4 Se, Cu shares corners with 4 Cu (Cu–Se–Cu 114°), 4 Cd and 4 Si. Through its 4 Se, Cd shares corners with 8 Cu and 4 Si. Through its 4 Se, Si shares corners with 8 Cu and 4 Cd.", "The SiSe₂ in the mixture lies 9 meV per atom below a measured form, which is in space group Ibam (COD 2107125).", "Another structure of this formula, one from the Materials Project in space group Pmn2_1, is level with the crystal, and has nearly the same volume.", "No moments survive from a start with parallel spins.", "The band gap is direct, at Γ."]}, "run_times": {"relaxation_and_ground_state": ["The learned potential PET-MAD, first guess at the structure, which DFT may not use (8 atoms): 9 s on 4 vCPUs (Intel Xeon).", "r²SCAN single point, 3 runs (8 atoms): from 10 s (75 k-points, spin-polarised) to 14 s (200 k-points) on 4 vCPUs (AMD EPYC), summing to 38 s.", "r²SCAN relaxation (8 atoms, 5×5×5 k-mesh, 4 steps): 12 s on 4 vCPUs (AMD EPYC).", "r²SCAN single point with band energies, 2 runs (8 atoms, 147 k-points): 10 s (bands at 3 k-points) and 26 s (bands at 70 k-points) on 4 vCPUs (AMD EPYC).", "Together these used 6.3 vCPU-minutes."]}}